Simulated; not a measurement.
{"about": "The threshold displacement energy is the least kinetic energy that one atom of a crystal has to be given for a defect to be left behind. It decides which ions and electrons damage the crystal in plasma etching, ion implantation and electron microscopy, and it depends strongly on the direction of the kick.", "case": "O, bonded to 2 Si, in SiO2 (α-quartz structure), kicked in one direction (random direction 5, along [−0.02 0.02 0.01 −1], 43° from pointing at a bonded neighbour)", "series": ["Displacing O, bonded to 2 Si, in SiO2 (α-quartz structure), as the kick's direction (indexed in hexagonal axes) changes", "Displacing an atom X, bonded to 2 A, in crystals AX2 of the α-quartz structure, with the kick's direction fixed (random direction 5, along [−0.02 0.02 0.01 −1], 43° from pointing at a bonded neighbour), as the crystal changes"], "method": "Born–Oppenheimer molecular dynamics in r²SCAN, in VASP (plane waves to 400 eV, the PAW files Si_GW, O_GW_new, the Γ point alone, no spin, and Gaussian smearing of 0.1 eV), in a cell of 180 atoms at the lattice constants of r²SCAN. One atom of the relaxed crystal is given the kick, and our own velocity Verlet integrator moves the atoms on VASP's forces. Friction on the half of the atoms that lie farthest from the kick stands in for the rest of the crystal. A trajectory ends once every atom is back on a site of its own element, though not necessarily its first one, or once the damage has stopped changing. What is left is then relaxed, and counts as damage if an atom is still out of place and the cell lies over 0.5 eV above the perfect one. The kick is raised in strides of 20%, or more while no atom gets far, and the first stride that leaves damage is halved. Where an atom first went over 1.8 bonds and came back, at under two thirds of the threshold, the kicks 9.5% on either side are tried too.", "limits": "The nuclei are classical and start at rest, with no thermal or zero-point motion, which would blur the threshold. The electrons stay in their lowest state without spin, so excited states and doping play no part. The cell as a whole is neutral, though a vacancy and an interstitial in it can take opposite charges. Damage counts as lasting if it's still there at the end, however small the barrier to its healing, so much of it may not survive at room temperature. A stronger kick doesn't always leave more damage, and a narrow window of damage can be missed between the kicks that were tried, or below them.", "tests_of_the_method": "The cell's size, the friction and the rules for ending a trajectory were tested without DFT, on 180 thresholds in eight classical models of Si, diamond, SiC, GaN, CdTe, quartz and MgO, against longer runs in cells of about 4,000 atoms with no friction, and with the damage relaxed in both. Of the thresholds for any damage, 60% were the same and 86% within 20%, but 8% differed by over a factor of 1.5, and those for a vacancy and an interstitial did about as well. In the same models a search in steps of 9.5% found a lower window of damage in a tenth of the cases, a median 30% lower. The PAW files' errors at short range are from two free atoms' energy in r²SCAN, in VASP at 400 eV, less that with all electrons, in PySCF. Of 24 relaxed vacancy–interstitial pairs that were drawn at random (in Al2O3, AlN, GaAs, Ge, MgO, Si3N4, SiC, SiGe, SiO2), and run for 0.5 ps at about 250 K, 24 lasted. ", "lab_check": "In oxides this method missed its check against measurements. It sets r²SCAN's least threshold for a vacancy and an interstitial, over 10 to 16 directions, against one study's least threshold for each atom, as measured by irradiation with electrons: Al in Al2O3, 16.4 against 18 eV (−9%, Radiation Effects 74, 181 (1983)); O in Al2O3, 21.6 against 76 eV (−72%, Radiation Effects 74, 181 (1983)); O in MgO, 19.7 against 49 eV (−60%, J. Chem. Phys. 90, 807 (1989)). Other measurements for O in Al2O3 run from 40 to 90 eV. The median error is 60%, against a pass mark of 25%. Of the 3 pairs whose measured values differ by a factor of 1.5 or more, 3 are in the right order, against a mark of 80%, and the error in their log ratios is 81% of those ratios' size, against a mark of 50%. That is 3 of the 6 atoms that were planned, and the rest were left out for their cost and their little use in chips. Our damage may be among any element and has to last only a picosecond or less, whereas a measurement is put down to one element, and sees only defects that last far longer. The cause of the miss isn't known. These lowest pairs were each run for 0.5 ps at about 280 K and at 890 K. That of O in Al2O3 healed in one of its two runs, but the next lowest, at 23.7 eV, lasted, as did the other two.", "crystal_in_r²SCAN": {"name": "SiO2 (α-quartz structure)", "axes_in_which_directions_are_indexed_Å": {"a": [4.908, 0.0, 0.0], "b": [-2.454, 4.25, 0.0], "c": [0.0, 0.0, 5.402]}, "volume_per_atom_Å³": 12.52, "masses_Da": {"Si": 28.08, "O": 16.0}, "shortest_distance_between_the_supercell's_images_Å": 14.1, "the_struck_atom's_bonds_Å": {"Si": [1.62, 1.62]}, "the_struck_atom's_Bader_charge": -1.61, "mean_Bader_charges": {"Si": 3.23, "O": -1.62}}, "direction": {"name": "random direction 5, along [−0.02 0.02 0.01 −1], 43° from pointing at a bonded neighbour", "unit_vector": [-0.033, 0.005, -0.999], "atoms_near_its_line": [{"element": "Si", "ahead_Å": 1.18, "aside_Å": 1.11}, {"element": "O", "ahead_Å": 2.39, "aside_Å": 1.12}, {"element": "Si", "ahead_Å": 4.75, "aside_Å": 1.58}]}, "threshold_displacement_energy_in_r²SCAN": {"for_any_lasting_damage": {"eV": 21.6, "between_eV": [20.6, 22.6]}, "for_a_vacancy_and_an_interstitial": {"eV": 21.6, "between_eV": [20.6, 22.6]}, "about": "Each is the middle of the two kicks that it lies between. The second needs an empty site: one that is left over when as many sites as possible are each given an atom of their own, within 0.8 of their shortest bond, or 0.65 for an atom of another element that has a nearer site. In this open network, an atom with up to four neighbours also fills its first site while it keeps half of them, and has no bond to its own element. And a left-over site with up to four neighbours counts as empty only if the changes in all the atoms' coordination numbers, taken without sign and with 2 more for each bond between anions, add up to more than its own number of neighbours. Otherwise the network is taken to have only switched bonds. The second is usually sought up to three times the first, or 153 eV. The first also counts switched bonds and swapped atoms, if they cost over 0.5 eV. Either counts damage among any of the crystal's elements, and not only the struck one."}, "kicks_tried_in_r²SCAN": [{"kick_eV": 11.9, "outcome": "no damage: the crystal healed", "farthest_move_of_the_struck_atom_Å": 1.75, "most_kinetic_energy_of_another_atom_eV": 1.5, "fs": 110, "steps": 46, "drift_in_energy_as_percent_of_the_kick": 2.3}, {"kick_eV": 14.3, "outcome": "no damage: the crystal healed", "farthest_move_of_the_struck_atom_Å": 2.0, "most_kinetic_energy_of_another_atom_eV": 1.7, "fs": 156, "steps": 68, "drift_in_energy_as_percent_of_the_kick": 4.0}, {"kick_eV": 17.2, "outcome": "no damage: the crystal healed", "farthest_move_of_the_struck_atom_Å": 2.39, "most_kinetic_energy_of_another_atom_eV": 2.6, "fs": 193, "steps": 76, "drift_in_energy_as_percent_of_the_kick": 4.4}, {"kick_eV": 20.6, "outcome": "no damage: the crystal healed", "farthest_move_of_the_struck_atom_Å": 3.17, "most_kinetic_energy_of_another_atom_eV": 2.1, "fs": 240, "steps": 104, "drift_in_energy_as_percent_of_the_kick": 1.7}, {"kick_eV": 22.6, "outcome": "damage (empty sites: 1 O; atoms between sites or sharing one: 2 O and 1 Si)", "farthest_move_of_the_struck_atom_Å": 4.1, "most_kinetic_energy_of_another_atom_eV": 2.2, "stored_energy_eV": 9.24, "fs": 330, "steps": 124, "drift_in_energy_as_percent_of_the_kick": 0.7}, {"kick_eV": 24.8, "outcome": "damage (empty sites: 1 O; atoms between sites or sharing one: 2 O)", "farthest_move_of_the_struck_atom_Å": 5.02, "most_kinetic_energy_of_another_atom_eV": 2.3, "stored_energy_eV": 7.56, "fs": 319, "steps": 123, "drift_in_energy_as_percent_of_the_kick": 0.9}], "course_of_the_weakest_damaging_kick_in_r²SCAN": {"kick_eV": 22.6, "columns": ["fs", "the struck atom's distance from its site, Å", "its kinetic energy, eV", "the cell's potential energy, eV"], "rows": [[2.73, 0.44, 19.5, 3.03], [4.1, 0.64, 16.66, 5.51], [5.55, 0.83, 15.0, 6.25], [8.76, 1.23, 13.72, 6.21], [12.19, 1.61, 10.92, 8.9], [19.08, 2.26, 6.8, 11.96], [27.8, 2.91, 4.15, 14.63], [41.33, 3.51, 1.43, 15.92], [64.57, 3.8, 0.47, 17.68], [93.65, 3.7, 0.57, 16.3], [141.48, 3.8, 0.2, 15.27], [208.79, 3.92, 0.16, 13.83], [313.57, 4.07, 0.28, 12.44]], "highest_potential_energy": {"eV": 17.95, "as_percent_of_the_kick": 79, "fs": 61.2, "the_struck_atom's_distance_from_its_site_Å": 3.78}, "most_kinetic_energy_of_another_atom": {"element": "Si", "eV": 2.16, "fs": 8.8}, "closest_approaches_Å": {"O–O": 1.75, "O–Si": 1.29, "Si–Si": 2.45}, "error_of_the_PAW_files_for_two_free_atoms_that_close_as_percent_of_the_kick": {"O–Si": 0.4}}, "what_it_leaves_in_r²SCAN": {"kick_eV": 22.6, "the_struck_atom_ends": "between sites, 4.0 Å from its start", "empty_sites": [{"element": "O", "from_the_struck_atom's_site_Å": 0.0}], "atoms_out_of_place": 3, "those_atoms": [{"atom": "the struck O (number 3)", "moved_Å": 3.98, "nearest_site": "O", "from_that_site_Å": 0.85, "from_the_nearest_empty_site_or_its_periodic_image_Å": 3.98, "neighbours_Å": [["Si", 1.59], ["Si", 1.76]]}, {"atom": "another O (number 70)", "moved_Å": 1.51, "nearest_site": "O", "from_that_site_Å": 1.51, "from_the_nearest_empty_site_or_its_periodic_image_Å": 6.14, "neighbours_Å": [["Si", 1.68], ["Si", 1.75]]}, {"atom": "another Si (number 127)", "moved_Å": 1.36, "nearest_site": "Si", "from_that_site_Å": 1.36, "from_the_nearest_empty_site_or_its_periodic_image_Å": 2.98, "neighbours_Å": [["O", 1.58], ["O", 1.59], ["O", 1.59], ["O", 1.83]]}], "atoms_that_took_a_like_atom's_site": 0, "stored_energy_eV": 9.24, "stored_as_percent_of_the_kick": 41}, "energies_by_method": {"about": "Single points in VASP, without spin, on the r²SCAN structures from the kick of 22.6 eV, each less the perfect cell's energy in the same method. They show how far the methods agree on the energies behind the threshold, and aren't thresholds themselves.", "potential_energy_of_its_highest_frame": {"r²SCAN": {"eV": 17.95}, "PBEsol": {"eV": 16.49, "percent_over_r²SCAN": -8.1}, "RPBE": {"eV": 16.79, "percent_over_r²SCAN": -6.5}, "HSE06": {"eV": 18.81, "percent_over_r²SCAN": 4.8}, "with_other_settings": {"r²SCAN on four k-points": {"eV": 17.95, "percent_over_r²SCAN": 0.0}}, "the_methods_agree_on_its_sign": true}, "energy_stored_in_the_relaxed_damage": {"r²SCAN": {"eV": 9.24}, "PBEsol": {"eV": 8.73, "percent_over_r²SCAN": -5.5}, "RPBE": {"eV": 9.17, "percent_over_r²SCAN": -0.7}, "HSE06": {"eV": 9.7, "percent_over_r²SCAN": 5.0}, "with_other_settings": {"r²SCAN on four k-points": {"eV": 9.24, "percent_over_r²SCAN": 0.0}}, "the_methods_agree_on_its_sign": true}, "spin": "In r²SCAN, a start from parallel moments on the atoms around the damage finds no lower state with spin."}, "projectiles_from_r²SCAN's_threshold_for_any_damage": {"about": "The least energy with which each could hand a free atom of this element 21.6 eV, in one head-on collision. These aren't a real ion's thresholds: it loses energy on its way in and pushes on several atoms at once, but in a compound can hand on more by way of another element's atom.", "ions_eV": {"H": 96.8, "He": 33.7, "B": 22.4, "F": 21.8, "Ar": 26.4, "As": 37.2, "Xe": 55.8}, "electron_keV": 139.0}, "structures": {"about": "Lengths are in Å, positions are Cartesian, and atoms are counted from 0.", "primitive_cell": {"symbols": ["Si", "Si", "Si", "O", "O", "O", "O", "O", "O"], "cell": [[4.9076, 0.0, 0.0], [-2.4538, 4.2501, 0.0], [0.0, 0.0, 5.4025]], "positions": [[2.2936, 0.0, 3.6016], [3.7608, 1.9863, 1.8008], [1.307, 2.2638, 0.0], [-1.0976, 3.095, 2.9776], [0.3223, 1.752, 1.1768], [0.7753, 3.6532, 4.7784], [3.2291, 0.5969, 2.4248], [1.3562, 1.1551, 4.2256], [2.7761, 2.4981, 0.624]]}, "struck_atom_of_the_primitive_cell": 3, "supercell_in_primitive_vectors": [[-1, -3, 1], [3, 1, -1], [0, 2, 2]], "struck_atom_of_the_supercell": {"number": 3, "starts_at": [3.805, -5.407, 8.384]}, "supercell_after_the_kick_of_22.6_eV": {"symbols": ["Si", "Si", "Si", "O", "O", "O", "O", "O", "O", "Si", "Si", "Si", "O", "O", "O", "O", "O", "O", "Si", "Si", "Si", "O", "O", "O", "O", "O", "O", "Si", "Si", "Si", "O", "O", "O", "O", "O", "O", "Si", "Si", "Si", "O", "O", "O", "O", "O", "O", "Si", "Si", "Si", "O", "O", "O", "O", "O", "O", "Si", "Si", "Si", "O", "O", "O", "O", "O", "O", "Si", "Si", "Si", "O", "O", "O", "O", "O", "O", "Si", "Si", "Si", "O", "O", "O", "O", "O", "O", "Si", "Si", "Si", "O", "O", "O", "O", "O", "O", "Si", "Si", "Si", "O", "O", "O", "O", "O", "O", "Si", "Si", "Si", "O", "O", "O", "O", "O", "O", "Si", "Si", "Si", "O", "O", "O", "O", "O", "O", "Si", "Si", "Si", "O", "O", "O", "O", "O", "O", "Si", "Si", "Si", "O", "O", "O", "O", "O", "O", "Si", "Si", "Si", "O", "O", "O", "O", "O", "O", "Si", "Si", "Si", "O", "O", "O", "O", "O", "O", "Si", "Si", "Si", "O", "O", "O", "O", "O", "O", "Si", "Si", "Si", "O", "O", "O", "O", "O", "O", "Si", "Si", "Si", "O", "O", "O", "O", "O", "O"], "cell": [[2.4538, -12.7503, 5.4025], [12.269, 4.2501, -5.4025], [-4.9076, 8.5002, 10.8049]], "positions": [[7.29, -8.55, 9.09], [8.65, -6.51, 7.23], [6.19, -6.2, 5.29], [3.52, -3.61, 4.84], [5.16, -7.08, 6.27], [5.63, -4.97, 10.13], [8.21, -7.9, 7.93], [6.28, -7.42, 9.68], [7.56, -6.04, 6.15], [5.08, -3.85, 9.22], [6.25, -2.17, 7.11], [3.7, -2.16, 5.48], [1.21, -1.08, 8.5], [2.86, -2.27, 6.9], [3.23, -0.54, 10.15], [5.77, -3.6, 7.85], [3.8, -3.07, 9.68], [5.25, -1.82, 5.93], [4.66, -4.28, 14.39], [6.18, -2.32, 12.62], [3.73, -1.88, 10.85], [1.33, -1.12, 13.81], [2.76, -2.42, 12.01], [3.23, -0.57, 15.59], [5.59, -3.71, 13.17], [3.75, -3.07, 14.97], [5.25, -1.78, 11.38], [2.34, -0.13, 3.62], [3.83, 1.93, 1.88], [1.34, 2.24, 0.09], [-1.15, 2.99, 3.0], [0.23, 1.73, 1.11], [0.82, 3.56, 4.72], [3.3, 0.55, 2.49], [1.37, 1.04, 4.21], [2.76, 2.5, 0.77], [2.22, 0.07, 9.02], [3.77, 1.95, 7.18], [1.34, 2.17, 5.37], [-1.11, 3.13, 8.36], [0.35, 1.74, 6.59], [0.72, 3.72, 10.22], [3.16, 0.59, 7.81], [1.35, 1.25, 9.67], [2.83, 2.43, 5.95], [2.35, 0.02, 14.36], [3.77, 1.96, 12.6], [1.28, 2.36, 10.87], [-1.15, 3.22, 13.77], [0.3, 1.76, 12.0], [0.72, 3.7, 15.67], [3.3, 0.5, 13.13], [1.48, 1.28, 14.85], [2.78, 2.54, 11.46], [-0.16, 4.29, 8.99], [1.28, 6.22, 7.19], [-1.11, 6.46, 5.34], [-3.51, 7.4, 8.37], [-2.06, 5.98, 6.56], [-1.67, 7.98, 10.22], [0.8, 4.8, 7.77], [-1.07, 5.52, 9.49], [0.37, 6.71, 5.93], [-0.22, 4.47, 14.41], [1.04, 6.09, 12.88], [-1.14, 6.53, 10.78], [-3.52, 7.29, 13.71], [-2.29, 5.9, 11.73], [-1.74, 7.74, 15.63], [1.12, 4.47, 13.31], [-0.42, 6.03, 13.84], [0.27, 6.68, 11.49], [9.65, -4.29, 3.63], [10.98, -2.25, 1.77], [8.45, -2.03, 0.07], [6.47, -1.12, 3.01], [7.5, -2.5, 1.23], [8.35, -0.56, 4.77], [10.52, -3.65, 2.43], [8.71, -3.17, 4.31], [9.98, -1.78, 0.61], [9.67, -4.23, 9.04], [11.2, -2.27, 7.23], [8.76, -1.98, 5.4], [6.18, -1.11, 8.35], [7.76, -2.38, 6.62], [7.97, -0.61, 10.25], [10.67, -3.63, 7.92], [8.68, -3.07, 9.61], [10.24, -1.83, 6.01], [7.37, 0.01, 3.6], [8.71, 2.04, 1.76], [6.22, 2.27, -0.03], [3.92, 3.03, 3.06], [5.25, 1.75, 1.15], [5.75, 3.66, 4.91], [8.29, 0.65, 2.42], [6.5, 1.21, 4.29], [7.72, 2.46, 0.54], [7.15, 0.01, 9.01], [8.76, 1.91, 7.29], [6.3, 2.26, 5.5], [3.78, 3.08, 8.34], [5.25, 1.67, 6.6], [5.6, 3.71, 10.19], [8.19, 0.52, 7.88], [6.26, 1.24, 9.55], [7.71, 2.58, 6.27], [7.19, -0.04, 14.38], [8.57, 1.95, 12.57], [6.17, 2.32, 10.77], [3.88, 2.97, 13.86], [5.22, 1.73, 11.93], [5.76, 3.63, 15.56], [8.02, 0.54, 13.11], [6.25, 1.09, 15.03], [7.64, 2.58, 11.41], [4.62, 4.28, 9.02], [6.17, 6.26, 7.24], [3.78, 6.42, 5.45], [1.24, 7.35, 8.34], [2.79, 6.01, 6.63], [3.14, 7.87, 10.14], [5.56, 4.9, 7.85], [3.63, 5.37, 9.66], [5.22, 6.81, 6.03], [14.57, -4.38, 3.57], [15.92, -3.29, 0.91], [13.42, -2.07, -0.08], [11.12, -1.13, 2.93], [12.45, -2.5, 1.12], [13.08, -0.67, 4.68], [15.53, -3.93, 2.32], [13.71, -3.15, 4.15], [14.94, -2.1, 0.48], [12.1, -0.01, 3.55], [13.58, 2.08, 1.88], [11.21, 2.33, -0.01], [8.68, 3.19, 2.9], [10.21, 1.88, 1.17], [10.48, 3.62, 4.83], [13.04, 0.64, 2.4], [11.2, 1.14, 4.22], [12.68, 2.56, 0.62], [12.15, 0.05, 9.01], [13.55, 2.04, 7.22], [11.11, 2.24, 5.39], [9.02, 2.91, 8.57], [10.18, 1.65, 6.57], [10.66, 3.9, 10.49], [13.07, 0.62, 7.81], [11.24, 1.31, 9.59], [12.58, 2.53, 6.02], [9.62, 4.28, 3.62], [11.15, 6.23, 1.82], [8.67, 6.48, -0.01], [6.28, 7.39, 2.98], [7.64, 6.01, 1.15], [8.07, 7.91, 4.87], [10.64, 4.87, 2.52], [8.66, 5.43, 4.24], [10.15, 6.66, 0.62], [9.66, 4.29, 9.05], [11.14, 6.34, 7.27], [8.63, 6.51, 5.45], [6.19, 7.38, 8.4], [7.64, 5.98, 6.63], [8.15, 7.85, 10.1], [10.66, 4.93, 7.99], [8.5, 5.26, 9.58], [10.1, 6.68, 6.06], [7.19, 8.51, 8.97], [8.64, 10.45, 7.12], [6.14, 10.76, 5.42], [3.79, 11.52, 8.4], [5.18, 10.15, 6.57], [5.78, 12.19, 10.09], [8.08, 9.06, 7.74], [6.32, 9.68, 9.65], [7.58, 11.08, 6.05]]}}, "run_times": ["r²SCAN relaxation of the crystal's own cell in VASP (9 atoms): 445 s on 16 vCPUs (AMD EPYC).", "r²SCAN relaxation in VASP (180 atoms): 1,150 s on 32 vCPUs (AMD EPYC).", "a leg of a r²SCAN trajectory in VASP, 14 runs (180 atoms): 611 to 3,736 s each on 32 vCPUs (AMD EPYC, Intel Xeon).", "r²SCAN relaxation after a trajectory, in VASP, 2 runs (180 atoms): 1,090 to 1,341 s each on 32 vCPUs (AMD EPYC).", "single points in VASP (r²SCAN, PBEsol, RPBE), 3 runs (180 atoms): 288 to 1,160 s each on 32 vCPUs (AMD EPYC, Intel Xeon).", "single point in VASP (r²SCAN), 4 runs (180 atoms): 214 to 1,571 s each on 32 vCPUs (AMD EPYC).", "single points in VASP (r²SCAN, HSE06), 3 runs (180 atoms): 1,401 to 2,098 s each on 32 vCPUs (AMD EPYC, Intel Xeon).", "r²SCAN single point in VASP, with Bader's charges by critic2 (180 atoms): 228 s on 32 vCPUs (Intel Xeon)."]}